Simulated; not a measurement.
{"formula": "ScAl3C3", "space_group": "P6_3/mmc", "property": "point defect", "of": {"defect": "interstitial H"}, "method": {"name": "r²SCAN supercell at one k-point, searched from several starting structures in PBEsol, corrected for its size, and set against HSE06's band edges", "program": "VASP 6.6.1, with our DFT code for the band edges and the permittivity, and pydefect 0.10.1 for the correction", "known_error": "Hydrogen's levels were 0.07 eV from measured ones on average in eight semiconductors; formation energies were 0.5 eV off for Schottky and Frenkel pairs, nearly all in halides, and a like calculation of neutral oxygen vacancies was 0.8 eV off."}, "notes": ["H₂ is taken as no richer than at 1000 K and 1 bar, and all else is at 0 K.", "Only its likeliest places were calculated, so a lower one may have been missed. Only the nearest neighbours are listed, so longer bonds may be left out.", "The remaining notes are on the crystal's structure and ground state.", "In an intermetallic compound, boride, carbide or silicide of a transition metal, the gap in r²SCAN can be too wide as well as too narrow."], "caution": "Some of these results are doubtful; see the notes after them.", "structure": {"cell": {"a": 3.346, "c": 16.722}, "sites": [["Sc", "2a", 0, 0, 0], ["Al", "2c", "1/3", "2/3", 0.25], ["Al", "4f", "1/3", "2/3", 0.6295], ["C", "2d", "1/3", "2/3", 0.75], ["C", "4f", "1/3", "2/3", 0.0869]], "relaxed_in": "r²SCAN", "starting_structure": "a measured one from the Crystallography Open Database"}, "values": {"host_band_gap_eV": 0.74, "stable_charges": [1, 0], "transition_levels": [{"charges": "+1/0", "above_valence_band_eV": 0.74, "below_conduction_band_eV": 0.0, "kind": "shallow donor"}], "formation_energy_with_fermi_level_at_valence_band_top_eV": {"+1": 0.52, "0": 1.26}, "formation_energy_with_fermi_level_in_mid_gap_eV": 0.89, "growth_for_these_energies": {"favours_the_defect": "most", "chemical_potentials_from_elements_at_0_K_eV": {"H": -0.71}, "in_equilibrium_with": ["H₂ gas at 1000 K and 1 bar"]}}, "ground_state": {"method": "r²SCAN", "program": "our DFT code", "energy_above_hull_meV_per_atom": 0, "magnetic_order": "none"}, "notes_on_the_results": {"notes": ["Charges from +1 to −1 were calculated, in a supercell of 126 atoms whose images lie 10.0 Å apart. There, at one mean-value k-point, away from Γ, VASP relaxed twelve defect structures with PBEsol, and then, with r²SCAN, the best at each charge that the defect held. A relaxation stops, often at its first step in the second functional, once it is predicted to gain under 4 meV more in the first or 8 meV in the second, and that gain is counted. One that runs out of steps may have up to 50 meV left. The size correction (after Kumagai and Oba) uses a static permittivity of 22 to over 200 by axis.", "Aligned by the mean electrostatic potential, HSE06's valence-band top lies 0.35 eV below r²SCAN's, and its conduction-band bottom 0.10 eV above r²SCAN's, whose gap is 0.29 eV with the supercell's settings. Unless it is said below, a deep level stays put while those edges move, so its depth changes by that edge's shift.", "The level (+1/0) is shallow: no deeper state of its electron was found by a search that began in PBEsol, and a hydrogen-like model with a calculated band mass of 0.39 free-electron masses binds it by under 0.01 eV.", "At a charge of +1, it has 1 C at 1.11 Å.", "With the Fermi level at the valence-band top, the formation energy is 3.04 eV at a charge of −1. By these runs that charge is never stable, and in a larger cell the defect may not keep it."]}, "run_times": {"this_property": ["Our DFT code, r²SCAN single point (14 atoms, 98 k-points): 6 s on 4 vCPUs (AMD EPYC).", "Our DFT code, HSE06 single point (14 atoms, 128 k-points): 22 s on 16 vCPUs (AMD EPYC).", "Our DFT code, r²SCAN single point with band energies (14 atoms, 162 k-points, bands at 4 k-points): 6 s on 4 vCPUs (AMD EPYC).", "Our DFT code, r²SCAN DFPT Γ-point phonons, permittivity and Born charges with their ground state (14 atoms, 128 k-points, 363-point k-mesh for the density and further k-points of its own for the field's response): 25 s on 16 vCPUs (AMD EPYC).", "Our DFT code, r²SCAN DFPT Γ-point phonons with their ground state (14 atoms, 507 k-points): 32 s on 16 vCPUs (AMD EPYC).", "pydefect, finite-size charge corrections, 13 runs: 3 to 7 s each on 4 vCPUs (AMD EPYC), summing to 64 s.", "Its runs, timed or not, include those on the perfect crystal, and any on an element, but not those behind its hull of competing phases."]}}